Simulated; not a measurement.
{"formula": "RbCaF3", "space_group": "Pm-3m", "property": "infrared spectrum", "method": {"name": "r²SCAN, from the harmonic vibrations at Γ and the Born charges", "program": "dft", "known_error": "In our tests of r²SCAN on 200 measured infrared and Raman lines of 41 crystals, half of the frequencies were within 1.6% and nine in ten within 7%, soft ones worst, but no intensity was compared with a measurement."}, "notes": ["By symmetry, the optical modes are 3T1u, seen in infrared spectra alone; and T2u, seen in neither.", "Only a few kinds of bond are examined in naming a mode's motion, so it may also stretch others.", "The lines are at their harmonic, transverse frequencies. Stability away from Γ wasn't calculated. Intensities are areas, averaged over directions and for a mole of the formula as it's written. A relative one has the largest as 100, and is null where symmetry forbids the line. Only the main shares of the kinetic energy are given.", "The remaining notes are on the crystal's structure and ground state.", "The gap of a halide in r²SCAN is typically 25 to 35% too narrow, by our tests."], "structure": {"cell": {"a": 4.45}, "sites": [["Rb", "1a", 0, 0, 0], ["Ca", "1b", 0.5, 0.5, 0.5], ["F", "3c", 0, 0.5, 0.5]], "relaxed_in": "r²SCAN", "starting_structure": "a measured one from the Crystallography Open Database"}, "values": {"infrared_active_lines": 3, "strongest_line_cm-1": 417, "its_intensity_km_per_mol": 686, "total_intensity_km_per_mol": 1136, "highest_polar_longitudinal_frequency_cm-1": 501, "lines": [{"frequency_cm-1": 65, "symmetry": "T1u", "relative_intensity": 29, "raman_active": false, "kinetic_energy": "Rb 50%, F 42%"}, {"frequency_cm-1": 96, "symmetry": "T2u", "relative_intensity": null, "raman_active": false, "kinetic_energy": "F 100%"}, {"frequency_cm-1": 180, "symmetry": "T1u", "relative_intensity": 37, "raman_active": false, "kinetic_energy": "F 54%, Ca 43%"}, {"frequency_cm-1": 417, "symmetry": "T1u", "relative_intensity": 100, "raman_active": false, "kinetic_energy": "F 73%, Ca 27%", "motion": "stretches Ca–F"}]}, "ground_state": {"method": "r²SCAN", "program": "dft", "energy_above_hull_meV_per_atom": 0, "magnetic_order": "none"}, "notes_on_the_results": {"notes": ["The Born charges, as means over directions and each element's atoms, are 1.20 for Rb, 2.34 for Ca and −1.18 for F. A line's dipole needn't follow from the mean Born charges, since their principal values run from −1.61 to −0.97 for F. A flat surface's strongest phonon polariton, at which the permittivity is −1, lies at 472 cm⁻¹."]}, "run_times": {"this_property": ["r²SCAN DFPT Γ-point phonons, permittivity and Born charges with their ground state (5 atoms, 5×5×5 k-mesh, further k-points of its own for the field's response): 14 s on 4 vCPUs (AMD EPYC)."]}}